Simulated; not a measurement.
{"formula": "NH4Sn(C2O4)F", "space_group": "P2_1/c", "property": "relaxed structure and formation energy", "method": {"name": "r²SCAN+rVV10", "program": "dft", "known_error": "On molecular and organic crystals with hydrogen in our tests, none with a Hubbard U, it put 14 formation energies 0.1 eV per atom below their measured enthalpies, and made volumes 5% too small, on average. Its competing phases and elements may have used any of our builds. Put on one zero, their energies agreed within 0.13 meV per atom in nine of ten, but about one magnetic run in fifty ended in another state."}, "notes": ["The values with spin–orbit coupling rest on a further run, with no atom moved. All the others leave it out.", "The hull is built from a list of measured and predicted phases of these elements, in the same method. Most of those were relaxed by a learned potential and then loosely by DFT, which in a few left the potential's cell as it was.", "The formation energy leaves out zero-point energy, which matters with so much hydrogen, and in our tests those of compounds rich in N–H bonds lay 0.06 to 0.19 eV per atom below their measured enthalpies.", "A label such as H1 counts that element's sites, in the structure's order.", "Our list of phases has no other structure of this formula, so none was compared.", "The gap in r²SCAN+rVV10 is typically 20 to 30% too narrow, by our tests."], "values": {"formation_energy_eV_per_atom": -1.128, "energy_above_hull_meV_per_atom": 99, "cohesive_energy_eV_per_atom": 4.61, "band_gap_eV": 2.81, "gap_is_direct": false, "least_direct_gap_eV": 2.9, "density_g_per_cm3": 2.95, "volume_Å3_per_atom": 10.55, "magnetic_order": "none", "formation_energy_with_spin_orbit_eV_per_atom": -1.126, "band_gap_with_spin_orbit_eV": 2.81, "least_direct_gap_with_spin_orbit_eV": 2.89, "dimensions_of_bonding": 1, "is_polar": false, "nearest_neighbours_Å": {"N–H": 1.03, "C–O": 1.23, "H–F": 1.77, "Sn–F": 2.06}, "neighbours": {"N": "4 H at 1.03 Å", "H1 and H2": "1 N at 1.03 Å, facing 1 F at 1.77 to 1.81 Å (N–H···F 156 to 173°)", "H3 and H4": "1 N at 1.03 Å, facing 1 O at 1.86 to 1.90 Å (N–H···O 151°)", "Sn": "1 F at 2.06 Å and 4 O at 2.24 to 2.67 Å", "C1 and C2": "2 O at 1.23 to 1.29 Å (125 to 126° apart) and 1 C at 1.55 Å", "O1 and O2": "1 C at 1.23 Å", "O3": "1 C at 1.28 Å and 2 Sn at 2.24 and 2.67 Å", "O4": "1 C at 1.29 Å and 2 Sn at 2.31 and 2.54 Å", "F": "2 H at 1.77 and 1.81 Å (bonded to other atoms) and 1 Sn at 2.06 Å"}, "lowest_mixture_of_other_formulas": [{"formula": "NH4HCO3", "space_group": "Pccn", "share_of_atoms": 0.385, "formation_energy_eV_per_atom": -0.965, "structure_is_from": "the Materials Project"}, {"formula": "(NH4)2SnF6", "space_group": "P-3m1", "share_of_atoms": 0.218, "formation_energy_eV_per_atom": -1.547, "structure_is_from": "the Materials Project"}, {"formula": "SnO2", "space_group": "P4_2/mnm", "share_of_atoms": 0.192, "formation_energy_eV_per_atom": -1.953, "structure_is_from": "the Materials Project"}, {"formula": "CO2", "space_group": "Pa-3", "share_of_atoms": 0.077, "formation_energy_eV_per_atom": -1.384, "structure_is_from": "the Materials Project"}, {"formula": "C", "share_of_atoms": 0.077}, {"formula": "C3H3O3N3", "space_group": "C2/c", "share_of_atoms": 0.051, "formation_energy_eV_per_atom": -0.711, "structure_is_from": "the Materials Project"}], "energy_above_that_mixture_meV_per_atom": 99}, "structure": {"cell": {"a": 7.956, "b": 9.733, "c": 7.588, "beta": 110.99}, "sites": [["N", "4e", 0.1029, 0.1934, 0.3917], ["H", "4e", -0.019, 0.7422, 0.7097], ["H", "4e", 0.0309, 0.1428, 0.4601], ["H", "4e", 0.1638, 0.1275, 0.3273], ["H", "4e", 0.1973, 0.2447, 0.9872], ["Sn", "4e", 0.3681, 0.6822, -0.0078], ["C", "4e", 0.2762, 0.5195, 0.5571], ["C", "4e", 0.3042, 0.5122, 0.3648], ["O", "4e", 0.2582, 0.0875, 0.1356], ["O", "4e", 0.3231, 0.099, 0.7982], ["O", "4e", 0.275, 0.6405, 0.6218], ["O", "4e", 0.3065, 0.631, 0.2915], ["F", "4e", 0.101, 0.6259, 0.8907]], "relaxed_in": "r²SCAN+rVV10", "before_relaxation": {"source": "a calculated one from the Materials Project", "space_group": "P2_1/c", "cell": {"a": 8.65, "b": 9.841, "c": 7.805, "beta": 110.03}, "sites": [["N", "4e", 0.079, 0.1951, 0.3857], ["H", "4e", 0.0002, 0.7482, 0.7212], ["H", "4e", 0.0121, 0.1498, 0.4579], ["H", "4e", 0.1397, 0.1259, 0.3317], ["H", "4e", 0.1626, 0.237, 0.9717], ["Sn", "4e", 0.3769, 0.6868, 0.0056], ["C", "4e", 0.2789, 0.516, 0.5695], ["C", "4e", 0.2995, 0.5104, 0.3779], ["O", "4e", 0.2325, 0.0875, 0.1302], ["O", "4e", 0.2883, 0.0994, 0.7977], ["O", "4e", 0.3132, 0.6315, 0.6529], ["O", "4e", 0.3282, 0.6279, 0.3176], ["F", "4e", 0.122, 0.648, 0.9073]]}}, "notes_on_the_results": {"notes": ["DFT reaches this structure both by itself and after a learned potential has taken the relaxation's first steps. No distortion of lower symmetry was looked for, except any that an order of spins or orbitals brings, so the crystal may be unstable against one.", "Through its 4 O and 1 F, Sn shares edges with 2 Sn. That count leaves out N and C.", "The strongest bonds, judged by their lengths, form chains and separate NH₄ groups, and the shortest contact between those is H–F at 1.77 Å. Between atoms other than H it is N–F at 2.78 Å.", "The formation energy is relative to N₂ molecules, H₂ molecules, grey Sn, graphite, O₂ molecules and F₂ molecules.", "The relaxed crystal is itself among the listed phases, one from the Materials Project, and the Materials Project or the COD lists a sample in its space group.", "No moments survive from a start with parallel spins.", "The band gap is indirect, from Γ to the zone-boundary point k = (0.5, 0, −0.5). The least direct gap lies at a point near k = (0.3, 0, −0.18). Here k is in the reciprocal axes of the conventional cell."]}, "run_times": {"relaxation_and_ground_state": ["The learned potential PET-MAD, first guess at the structure, which DFT may not use (52 atoms): 14 s on 4 vCPUs (AMD EPYC).", "r²SCAN+rVV10 single point, 3 runs (52 atoms): from 6 s (12 k-points) to 12 s (16 k-points, spin-polarised) on 16 vCPUs (Intel Xeon), summing to 30 s.", "r²SCAN+rVV10 relaxation, 5 runs (52 atoms): from 13 s (12 k-points, 5 steps) to 42 s (20 k-points, 16 steps) on 16 vCPUs (Intel Xeon), summing to 2.5 min.", "r²SCAN+rVV10 single point with band energies, 3 runs (52 atoms, 20 k-points): from 15 s (bands at 41 k-points) to 29 s (bands at 70 k-points) on 16 vCPUs (Intel Xeon), summing to 64 s.", "r²SCAN+rVV10+SOC single point with band energies (52 atoms, 12 k-points, bands at 15 k-points): 21 s on 16 vCPUs (Intel Xeon).", "Together these used 72 vCPU-minutes."]}}